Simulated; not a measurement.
{"formula": "CrF3", "space_group": "P4/mbm", "property": "electric field gradients and quadrupole couplings", "method": {"name": "r²SCAN+U (U = 1 eV on Cr)", "program": "dft", "known_error": "In our tests on 74 crystals, none a known magnet or with a U, 83 quadrupole couplings lay typically 10% from the measured ones, but small ones can be far off, and in four salts with nearly degenerate d orbitals Fe's Mössbauer splittings were mostly 1.6 to 3 times too large."}, "notes": ["The gradients are for atoms at rest. Vzz is the tensor's principal value of largest size. A coupling is the size of eQVzz/h, for the isotope's tabulated quadrupole moment Q (Stone, IAEA, INDC(NDS)-0833, 2021). A site's number counts its element's sites in the structure's order.", "The gradients are those of the magnetic state, whose order, uneven filling of the orbitals or slight distortion can give a site a gradient or an asymmetry that the structure's symmetry forbids. Where it makes a site's atoms differ, the largest is given. An NQR line leaves out the hyperfine field of that order, which would split it.", "The remaining notes are on the crystal's structure and ground state.", "In our tests on five chlorides and bromides, the gap in r²SCAN with a U was up to 1.5 eV too narrow. We have tested no fluoride, whose gap may be several eV too narrow.", "r²SCAN+U can choose the wrong magnetic order, or give one to a crystal that really has none."], "values": {"sites": {"Cr": {"Vzz_1e21_V_per_m2": 0.117, "asymmetry": 0.0, "Vzz_axis": "along c (towards a neighbouring F)", "isotope": "53Cr", "quadrupole_coupling_size_MHz": 0.424, "highest_NQR_line_MHz": 0.212}, "F1": {"Vzz_1e21_V_per_m2": 15.0, "asymmetry": 0.0}, "F2": {"Vzz_1e21_V_per_m2": 14.0, "asymmetry": 0.12}}}, "structure": {"cell": {"a": 5.25, "c": 3.806}, "sites": [["Cr", "2a", 0, 0, 0], ["F", "2b", 0, 0, 0.5], ["F", "4g", 0.1914, 0.6914, 0]], "relaxed_in": "r²SCAN+U (U = 1 eV on Cr)", "starting_structure": "a guess, made by putting other elements into another crystal's structure, and relaxing or resizing it with learned potentials"}, "ground_state": {"method": "r²SCAN+U", "program": "dft", "energy_above_hull_meV_per_atom": 22, "magnetic_order": "antiferromagnetic"}, "notes_on_the_results": {"notes": ["By Löwdin's projections, Cr's d orbitals hold 4.00 electrons, and dxy + dx²−y² − (dxz + dyz)/2 − dz² is 0.00, with z along the axis of Vzz. These counts move charge from anions to cations, so they compare only between sites with like neighbours, and to about 0.03 electron. A positive imbalance makes Vzz more positive, but uneven p orbitals, which aren't counted, often outweigh it.", "The remaining notes are on the crystal's structure and ground state.", "The crystal lies 22 meV per atom above another structure of this formula, a measured one (COD 2102652) in space group R-3c."]}, "run_times": {"this_property": ["r²SCAN+U single point with electric field gradients (16 atoms, 245 k-points, spin-polarised): 8 s on 16 vCPUs (AMD EPYC).", "r²SCAN+U single point (16 atoms, 245 k-points, spin-polarised): 10 s on 16 vCPUs (AMD EPYC).", "Together these used 4.8 vCPU-minutes."]}}